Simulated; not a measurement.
{"material": "amorphous Sm₀.₇Mg₀.₃O₁.₃₅ on GaN", "family": "amorphous insulators on GaN and silicon carbide", "design": {"channel": "GaN", "host": "Sm", "guest": "Mg", "share": 0.3, "nitrogen": 0}, "what": "one cell of amorphous Sm₀.₇Mg₀.₃O₁.₃₅", "formula": "Mg13Sm30O58", "method": "Quenched from the melt with the learned potential PET-MAD, which also gave the vibrations, and relaxed with its cell in r²SCAN (our DFT code). The gap with vibrations is from one snapshot, so its difference from the gap at rest is noisy. A gap is at Γ. It passes over one filled level for every 20 anions, and up to as many empty ones that are spread over fewer than ten atoms. The optical permittivity is from r²SCAN in VASP.", "check_against_measurements": {"summary": "Barriers for holes were compared with 18 photoemission values from three groups, mostly of simple oxides on GaN. A change of insulator within one group's values was 0.63 eV off, against 1.03 eV for predicting no change, but among the metal oxides alone it was hardly better than predicting no change. Barriers for electrons failed the same check (1.6 eV off, no better than no change), and oxynitrides, the interface's own dipole and the other properties are unchecked.", "properties": {"barrier for holes": {"bar": "missed, with an error in a change of 0.63 eV, where 0.5 was allowed and predicting no change gives 1.03", "least_change_taken_as_resolved": "0.65 eV"}}, "failed": {"barrier for electrons": "an error in a change of 1.63 eV, against a bar of 0.50 and 1.60 for predicting no change"}}, "known_limit": "Against 12 measured cases on GaN and SiC, ten of this method's conduction edges were within about 0.8 eV, as often high as low. MgO's was about 3 eV too low, and that of an oxide of Al and Ti 1.5 eV too high. So a change in the barrier for electrons between insulators was no better than predicting none. Where our DFT code holds a lanthanide's 4f shell in the core, it uses pslibrary's PAW files with an added f projector. That projector was set by agreement with VASP, so a repeat in VASP isn't wholly independent.", "caveats": ["The learned potential treated Sm as Y. DFT has Sm with its 4f shell in the core, so the edges leave out any 4f levels.", "By our own rule, a cell is partly crystallised if its cations' strongest Bragg peak is over half a perfect crystal's. Glassy ones have 0.15 to 0.4 of it, and some lie between.", "The hybrid's gaps of these glasses can miss those of real films by about 2 eV either way. Silica's is 9.9 eV against a measured 8.9 (Afanas'ev and Stesmans, 2000), and MgO's barriers on GaN are 2.3 eV for holes and 0.1 for electrons, against a measured 1.2 and 2.8 (Supardan and colleagues, 2019)."], "quench_ps": 14.7, "partly_crystallised": false, "density_g_cm3": 6.293, "optical_permittivity_zz": 3.768, "gap_ev": {"r2scan": 3.243, "hse06": 4.227, "dielectric_dependent_pbe0": 5.086, "dielectric_dependent_pbe0_with_vibrations": 4.774}, "cations": {"Mg": {"anions_around": 4.615, "median_bond_angstrom": 2.023}, "Sm": {"anions_around": 6.2, "median_bond_angstrom": 2.353}}, "largest_force_left_ev_angstrom": 0.044, "structure_from_learned_potential": {"lattice_angstrom": [[11.238, 0.0, 0.0], [0.0, 11.238, 0.0], [0.0, 0.0, 11.238]], "sites_fractional": [["O", 0.9446, 0.1517, 0.8291], ["O", 0.2462, 0.9503, 0.5937], ["O", 0.3429, 0.371, 0.0593], ["O", 0.0164, 0.6773, 0.2868], ["Sm", 0.3955, 0.4617, 0.4145], ["O", 0.4112, 0.0894, 0.9195], ["O", 0.7336, 0.1942, 0.2775], ["O", 0.3858, 0.1556, 0.6175], ["O", 0.0837, 0.4559, 0.081], ["Mg", 0.1473, 0.5489, 0.9475], ["Mg", 0.6354, 0.8025, 0.1178], ["O", 0.5391, 0.6764, 0.178], ["O", 0.789, 0.723, 0.1546], ["Mg", 0.9095, 0.5484, 0.8185], ["O", 0.9183, 0.9524, 0.1517], ["O", 0.478, 0.1751, 0.1486], ["Mg", 0.113, 0.791, 0.907], ["O", 0.121, 0.6919, 0.5659], ["Sm", 0.7752, 0.0585, 0.8167], ["O", 0.6403, 0.9576, 0.1977], ["Sm", 0.1488, 0.2709, 0.4303], ["Sm", 0.0783, 0.0335, 0.7409], ["Sm", 0.3638, 0.0346, 0.4473], ["Sm", 0.0927, 0.0403, 0.2171], ["O", 0.5295, 0.1643, 0.4201], ["Mg", 0.2424, 0.0418, 0.9788], ["Sm", 0.5633, 0.2438, 0.5975], ["Sm", 0.3669, 0.0114, 0.7477], ["O", 0.7653, 0.9541, 0.4306], ["O", 0.46, 0.3446, 0.7718], ["Sm", 0.8648, 0.8154, 0.3175], ["O", 0.5395, 0.4362, 0.2876], ["O", 0.1701, 0.1674, 0.0821], ["Sm", 0.9192, 0.0628, 0.4777], ["Mg", 0.1571, 0.5533, 0.6927], ["O", 0.4646, 0.843, 0.719], ["Mg", 0.9638, 0.5805, 0.1398], ["Sm", 0.1873, 0.7413, 0.1908], ["Sm", 0.9998, 0.5734, 0.4507], ["Sm", 0.689, 0.554, 0.2349], ["O", 0.2895, 0.3398, 0.3105], ["Sm", 0.6574, 0.8271, 0.5429], ["O", 0.0613, 0.4215, 0.3416], ["O", 0.5651, 0.4276, 0.5543], ["Sm", 0.3733, 0.7513, 0.8924], ["Sm", 0.893, 0.3307, 0.2671], ["Mg", 0.6321, 0.0357, 0.3522], ["Sm", 0.4397, 0.5355, 0.0868], ["O", 0.6058, 0.4184, 0.0426], ["O", 0.9944, 0.9318, 0.6008], ["O", 0.1428, 0.4136, 0.8202], ["O", 0.2068, 0.1478, 0.8243], ["O", 0.7464, 0.8943, 0.7068], ["O", 0.0173, 0.9305, 0.3668], ["O", 0.0608, 0.6462, 0.811], ["O", 0.6394, 0.6597, 0.6662], ["O", 0.0437, 0.7069, 0.046], ["O", 0.238, 0.1134, 0.3325], ["O", 0.8827, 0.3898, 0.8751], ["O", 0.2749, 0.8257, 0.3818], ["Sm", 0.0551, 0.2865, 0.9697], ["Mg", 0.1963, 0.4503, 0.2146], ["O", 0.9829, 0.8959, 0.8499], ["O", 0.8334, 0.4696, 0.1384], ["Sm", 0.2724, 0.3002, 0.7252], ["O", 0.4252, 0.6346, 0.5054], ["Sm", 0.6444, 0.7677, 0.8329], ["Sm", 0.7894, 0.09, 0.122], ["Sm", 0.9269, 0.7742, 0.6914], ["O", 0.8203, 0.4799, 0.3802], ["O", 0.6523, 0.6859, 0.3962], ["Sm", 0.4856, 0.5377, 0.7112], ["O", 0.9059, 0.4977, 0.6375], ["O", 0.9015, 0.2414, 0.0862], ["O", 0.0405, 0.1939, 0.5944], ["O", 0.7466, 0.1932, 0.6611], ["O", 0.2751, 0.6496, 0.02], ["O", 0.2369, 0.8995, 0.8497], ["O", 0.6709, 0.163, 0.9609], ["Mg", 0.3126, 0.2278, 0.1778], ["Sm", 0.3136, 0.7587, 0.5946], ["O", 0.8206, 0.6931, 0.857], ["O", 0.3126, 0.5873, 0.2605], ["Sm", 0.9088, 0.3028, 0.7006], ["O", 0.8592, 0.7177, 0.509], ["Sm", 0.493, 0.2839, 0.9663], ["O", 0.514, 0.9078, 0.4346], ["Sm", 0.7264, 0.5499, 0.5309], ["Mg", 0.7744, 0.366, 0.0103], ["Sm", 0.4555, 0.738, 0.3418], ["Mg", 0.5685, 0.2639, 0.2719], ["O", 0.2382, 0.4102, 0.5646], ["O", 0.2024, 0.9143, 0.1048], ["O", 0.5141, 0.6144, 0.8877], ["O", 0.3117, 0.6268, 0.7388], ["Mg", 0.1198, 0.8627, 0.4841], ["O", 0.5167, 0.8371, 0.9869], ["O", 0.7283, 0.9295, 0.9649], ["Sm", 0.5414, 0.0211, 0.0386], ["Sm", 0.8862, 0.8184, 0.0076], ["O", 0.9947, 0.1776, 0.3399]]}, "structure_after_r2scan": {"lattice_angstrom": [[11.577, -0.123, 0.233], [-0.123, 11.44, -0.228], [0.233, -0.228, 11.476]], "sites_fractional": [["O", 0.9475, 0.1542, 0.827], ["O", 0.2395, 0.9568, 0.5949], ["O", 0.3487, 0.3701, 0.0656], ["O", 0.0159, 0.6757, 0.2796], ["Sm", 0.4009, 0.4604, 0.4133], ["O", 0.4072, 0.0775, 0.9267], ["O", 0.7359, 0.1977, 0.2774], ["O", 0.3864, 0.1568, 0.6154], ["O", 0.0942, 0.4582, 0.0834], ["Mg", 0.1421, 0.5549, 0.9482], ["Mg", 0.6355, 0.8042, 0.1238], ["O", 0.544, 0.6724, 0.1772], ["O", 0.7824, 0.7268, 0.1556], ["Mg", 0.908, 0.5491, 0.8138], ["O", 0.919, 0.9531, 0.1551], ["O", 0.4793, 0.1815, 0.1519], ["Mg", 0.106, 0.7867, 0.8886], ["O", 0.1116, 0.7061, 0.5641], ["Sm", 0.7809, 0.0535, 0.8177], ["O", 0.629, 0.9569, 0.2055], ["Sm", 0.1476, 0.2746, 0.4304], ["Sm", 0.0829, 0.0321, 0.7395], ["Sm", 0.3585, 0.036, 0.4443], ["Sm", 0.0938, 0.0384, 0.2195], ["O", 0.5317, 0.1603, 0.4201], ["Mg", 0.2415, 0.0443, 0.9799], ["Sm", 0.5678, 0.2416, 0.5985], ["Sm", 0.3697, 0.0154, 0.7463], ["O", 0.7573, 0.9525, 0.436], ["O", 0.4605, 0.3428, 0.7739], ["Sm", 0.8584, 0.8084, 0.3242], ["O", 0.5542, 0.4238, 0.3007], ["O", 0.1734, 0.1695, 0.0873], ["Sm", 0.9117, 0.0643, 0.4854], ["Mg", 0.1603, 0.5449, 0.6978], ["O", 0.4647, 0.8464, 0.7182], ["Mg", 0.9746, 0.5759, 0.137], ["Sm", 0.1896, 0.7422, 0.1894], ["Sm", 0.001, 0.5753, 0.4469], ["Sm", 0.6891, 0.5471, 0.2232], ["O", 0.29, 0.3444, 0.3073], ["Sm", 0.6407, 0.8238, 0.5531], ["O", 0.0679, 0.4209, 0.3376], ["O", 0.5582, 0.4234, 0.5542], ["Sm", 0.3673, 0.7676, 0.8991], ["Sm", 0.8983, 0.3308, 0.2628], ["Mg", 0.6288, 0.026, 0.3621], ["Sm", 0.4371, 0.5472, 0.0707], ["O", 0.6171, 0.4248, 0.0409], ["O", 0.9873, 0.9344, 0.6001], ["O", 0.148, 0.4182, 0.8253], ["O", 0.2075, 0.1532, 0.8362], ["O", 0.7438, 0.8858, 0.7116], ["O", 0.0155, 0.9284, 0.3697], ["O", 0.057, 0.6407, 0.8033], ["O", 0.6312, 0.6555, 0.6674], ["O", 0.0472, 0.7007, 0.0352], ["O", 0.2384, 0.1189, 0.3309], ["O", 0.8881, 0.3955, 0.8737], ["O", 0.2716, 0.8336, 0.3776], ["Sm", 0.0658, 0.2834, 0.9677], ["Mg", 0.2066, 0.4487, 0.2091], ["O", 0.9824, 0.8929, 0.8466], ["O", 0.8446, 0.4702, 0.1314], ["Sm", 0.2744, 0.2998, 0.7252], ["O", 0.4221, 0.6411, 0.5051], ["Sm", 0.6456, 0.7599, 0.841], ["Sm", 0.79, 0.0855, 0.1229], ["Sm", 0.9241, 0.7687, 0.6844], ["O", 0.8275, 0.4861, 0.3697], ["O", 0.6502, 0.685, 0.3977], ["Sm", 0.4718, 0.5403, 0.7071], ["O", 0.9008, 0.4996, 0.6346], ["O", 0.8999, 0.2408, 0.0776], ["O", 0.0521, 0.1957, 0.5994], ["O", 0.7551, 0.1844, 0.6547], ["O", 0.2739, 0.6485, 0.0179], ["O", 0.2289, 0.9012, 0.8416], ["O", 0.6691, 0.1585, 0.9575], ["Mg", 0.3162, 0.2295, 0.1787], ["Sm", 0.3019, 0.7626, 0.5981], ["O", 0.8191, 0.6877, 0.8564], ["O", 0.3153, 0.5907, 0.2542], ["Sm", 0.9114, 0.3026, 0.7001], ["O", 0.8548, 0.7136, 0.5048], ["Sm", 0.5009, 0.2849, 0.9684], ["O", 0.5079, 0.9095, 0.4432], ["Sm", 0.7211, 0.5463, 0.5226], ["Mg", 0.7847, 0.3668, 0.0081], ["Sm", 0.4539, 0.7402, 0.3404], ["Mg", 0.5733, 0.2545, 0.2785], ["O", 0.2412, 0.4201, 0.5732], ["O", 0.2123, 0.9146, 0.0988], ["O", 0.5004, 0.616, 0.885], ["O", 0.3011, 0.6366, 0.7426], ["Mg", 0.117, 0.8698, 0.4829], ["O", 0.5181, 0.8299, 0.999], ["O", 0.7311, 0.927, 0.9726], ["Sm", 0.5409, 0.0213, 0.0438], ["Sm", 0.8877, 0.8126, 0.0104], ["O", 0.9922, 0.178, 0.3451]]}, "run_times": ["r²SCAN and HSE06 on the channel's crystal in our DFT code (4 atoms): 11 s on 16 vCPUs (Intel Xeon).", "melt, quench and vibrations of the glass with PET-MAD, 6 runs (101 atoms): 1,497 to 2,161 s each on 4 vCPUs (AMD EPYC).", "r²SCAN relaxation of the glass in our DFT code, 6 runs (101 atoms): 133 to 347 s each on 16 vCPUs (Intel Xeon).", "levels of the glass in our DFT code, once with HSE06 and twice with dielectric-dependent PBE0, 6 runs (101 atoms): 343 to 809 s each on 16 vCPUs (Intel Xeon).", "melt and quench of the insulator on the channel with PET-MAD, 10 runs (285 atoms): 1,226 to 1,801 s each on 16 vCPUs (AMD EPYC, Intel Xeon).", "r²SCAN relaxation of the stack in our DFT code, 10 runs (375 atoms): 490 to 1,207 s each on 16 vCPUs (Intel Xeon)."]}